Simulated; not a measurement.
{"formula": "FePd15Sn4", "space_group": "P4/mmm", "property": "relaxed structure and formation energy", "method": {"name": "r²SCAN", "program": "dft", "known_error": "On magnetic metals in our tests, it missed measured formation enthalpies by 0.08 eV per atom and volumes by 2% on average. Its competing phases and elements may have used any of our builds. Put on one zero, their energies agreed within 0.13 meV per atom in nine of ten, but about one magnetic run in fifty ended in another state."}, "notes": ["A learned potential took the relaxation's first steps, and DFT finished it. No distortion of lower symmetry was looked for, except any that an order of spins or orbitals brings, so the crystal may be unstable against one.", "The values with spin–orbit coupling rest on a further run, with no atom moved and the spins started along c. All the others leave it out.", "The hull is built from a list of measured and predicted phases of these elements, in the same method. Most of those were relaxed by a learned potential and then loosely by DFT, which in a few left the potential's cell as it was.", "In our tests the cohesive energies of 22 transition metals missed by 0.4 eV per atom on average, and a compound carries its elements' errors in proportion.", "The states at the Fermi level are averaged over about 0.1 eV.", "A label such as Pd1 counts that element's sites, in the structure's order.", "Our list of phases has no other structure of this formula, so none was compared.", "r²SCAN puts the magnetic metals Cr, Fe and Co too low in energy beside many of their compounds, so one that has been made can seem unstable, most of all where that element is among its competing phases. In our tests, the formation energies of CoSb, Co₂P, Zr₂Co, HfCo₂, FeGe, FeSi and Cr₃Si lay about 0.1 to 0.2 eV per atom above measured ones, but those of Pt's alloys with Cr or Fe (CrPt₃, FePt, FePt₃ and Fe₃Pt) lay about as far below. r²SCAN puts grey tin, the reference for Sn, about 0.1 eV per atom too far below white tin, the metal (against the real difference in Mehl et al., arXiv:2010.07168). So a metal's formation energy can be about 0.1 eV too high for each Sn atom, as our fit to measured intermetallics also finds, with a wide scatter. That changes its energy above the hull only where elemental Sn is a competing phase.", "r²SCAN can give a metal moments that are too large, or that the real one lacks, and can choose the wrong order."], "caution": "Some of these results are doubtful; see the notes after them.", "values": {"formation_energy_eV_per_atom": -0.42, "energy_above_hull_meV_per_atom": 11, "cohesive_energy_eV_per_atom": 4.38, "band_gap_eV": 0.0, "states_at_fermi_level_per_eV_per_atom": 0.39, "unenhanced_sommerfeld_coefficient_mJ_per_K2_per_mol_of_atoms": 0.92, "density_g_per_cm3": 11.25, "volume_Å3_per_atom": 15.7, "magnetic_order": "ferromagnetic", "kind_of_order_is_decided_in_this_method": false, "net_moment_μB_per_formula_unit": 4.78, "formation_energy_with_spin_orbit_eV_per_atom": -0.416, "band_gap_with_spin_orbit_eV": 0.0, "states_at_fermi_level_with_spin_orbit_per_eV_per_atom": 0.38, "dimensions_of_bonding": 3, "is_polar": false, "nearest_neighbours_Å": {"Fe–Pd": 2.72, "Pd–Pd": 2.72, "Pd–Sn": 2.82}, "neighbours": {"Fe": "12 Pd (8 at 2.72 and 4 at 2.82 Å) [cuboctahedron]", "Pd1": "8 Pd at 2.72 Å and 4 Fe at 2.82 Å [cuboctahedron]", "Pd2, Pd3, Pd4 and Pd6": "8 Pd at 2.82 to 2.84 Å and 4 Sn at 2.82 to 2.84 Å [cuboctahedron]", "Pd5": "2 Fe at 2.72 Å, 8 Pd (2 at 2.72, 4 at 2.82 and 2 at 2.84 Å) and 2 Sn at 2.83 Å [cuboctahedron]", "Sn1 and Sn2": "12 Pd at 2.82 to 2.84 Å [cuboctahedron]"}, "shortest_distances_of_other_pairs_Å": {"Fe–Sn": 3.85, "Fe–Fe": 3.98, "Sn–Sn": 3.98}, "lowest_mixture_of_other_formulas": [{"formula": "Pd3Sn", "space_group": "Pm-3m", "share_of_atoms": 0.8, "formation_energy_eV_per_atom": -0.5, "structure_is_from": "the Materials Project"}, {"formula": "Fe2Pd7", "space_group": "Fmmm", "share_of_atoms": 0.15, "formation_energy_eV_per_atom": -0.157, "structure_is_by_analogy": true}, {"formula": "FePd2", "space_group": "I4/mmm", "share_of_atoms": 0.05, "formation_energy_eV_per_atom": -0.161, "structure_is_from": "Alexandria"}], "energy_above_that_mixture_meV_per_atom": 11}, "structure": {"cell": {"a": 3.984, "c": 19.79}, "sites": [["Fe", "1a", 0, 0, 0], ["Pd", "1c", 0.5, 0.5, 0], ["Pd", "2e", 0, 0.5, 0.5], ["Pd", "2h", 0.5, 0.5, 0.1957], ["Pd", "2h", 0.5, 0.5, 0.3984], ["Pd", "4i", 0, 0.5, 0.0934], ["Pd", "4i", 0, 0.5, 0.2968], ["Sn", "2g", 0, 0, 0.1947], ["Sn", "2g", 0, 0, 0.3984]], "relaxed_in": "r²SCAN", "before_relaxation": {"source": "a calculated one from the Alexandria database", "space_group": "P4/mmm", "cell": {"a": 4.016, "c": 20.003}, "sites": [["Fe", "1a", 0, 0, 0], ["Pd", "1c", 0.5, 0.5, 0], ["Pd", "2e", 0, 0.5, 0.5], ["Pd", "2h", 0.5, 0.5, 0.1959], ["Pd", "2h", 0.5, 0.5, 0.3985], ["Pd", "4i", 0, 0.5, 0.0934], ["Pd", "4i", 0, 0.5, 0.2969], ["Sn", "2g", 0, 0, 0.1946], ["Sn", "2g", 0, 0, 0.3983]]}}, "notes_on_the_results": {"notes": ["The formation energy is relative to ferromagnetic bcc Fe, fcc Pd (ferromagnetic in r²SCAN, unlike the real metal; the moments lower that metal by about 10 meV per Pd atom) and grey Sn.", "The relaxed crystal is itself among the listed phases, one from Alexandria.", "The magnetic order is undecided, since the lowest states are too close to rank with confidence."]}, "run_times": {"relaxation_and_ground_state": ["The learned potential PET-OMat, first guess at the structure, which DFT may not use (20 atoms): 8 s on 4 vCPUs (AMD EPYC).", "r²SCAN single point, 11 runs: from 23 s (20 atoms, 32 k-points, spin-polarised) to 9.6 min (40 atoms, 98 k-points, spin-polarised, light settings) on 4 vCPUs, summing to 25 min.", "r²SCAN single point, 4 runs (spin-polarised): from 4 s (40 atoms, 72 k-points, light settings) to 9 s (20 atoms, 784 k-points) on one H100 GPU, summing to 27 s.", "r²SCAN single point, 2 runs (spin-polarised): 2.4 min (20 atoms, 676 k-points) and 2.9 min (40 atoms, 392 k-points) on 16 vCPUs.", "r²SCAN relaxation (20 atoms, 128 k-points, spin-polarised, 4 steps): 36 s on 16 vCPUs (Intel Xeon).", "r²SCAN relaxation (40 atoms, 64 k-points, spin-polarised, 4 steps): 6 s on one H100 GPU.", "r²SCAN relaxation (40 atoms, 64 k-points, spin-polarised, 5 steps): 5.9 min on one H100 GPU.", "r²SCAN single point (40 atoms, 200 k-points, spin-polarised): 8.3 min on 32 vCPUs (AMD EPYC).", "r²SCAN single point with band energies (20 atoms, 784 k-points, bands at 96 k-points, spin-polarised): 69 s on 16 vCPUs (AMD EPYC).", "r²SCAN single point with density of states (20 atoms, 50 k-points, 400-point k-mesh for the density of states, spin-polarised): 27 s on 16 vCPUs (AMD EPYC).", "r²SCAN+SOC single point with density of states (20 atoms, 50 k-points, 400-point k-mesh for the density of states): 6.7 min on 16 vCPUs (AMD EPYC).", "Together these used 9.9 vCPU-hours and 6.4 min of an H100."]}}